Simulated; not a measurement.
{"formula": "Fe7Ni5P4", "space_group": "P1", "property": "electric field gradients and quadrupole couplings", "method": {"name": "r²SCAN", "program": "our DFT code", "known_error": "In our tests on 74 crystals, none a known magnet or with a U, 83 quadrupole couplings lay typically 10% from the measured ones, but small ones can be far off, and in four salts with nearly degenerate d orbitals Fe's Mössbauer splittings were mostly 1.6 to 3 times too large."}, "notes": ["The gradients are for atoms at rest. Vzz is the tensor's principal value of largest size. A coupling is the size of eQVzz/h, for the isotope's tabulated quadrupole moment Q (Stone, IAEA, INDC(NDS)-0833, 2021). A site's number counts its element's sites in the structure's order.", "The gradients are those of the magnetic state, whose order, uneven filling of the orbitals or slight distortion can give a site a gradient or an asymmetry that the structure's symmetry forbids. Where it makes a site's atoms differ, the largest is given. An NQR line leaves out the hyperfine field of that order, which would split it.", "The remaining notes are on the crystal's structure and ground state.", "r²SCAN puts the magnetic metals Cr, Fe and Co too low in energy beside many of their compounds, so one that has been made can seem unstable, most of all where that element is among its competing phases.", "r²SCAN can give a metal moments that are too large, or that the real one lacks, and can choose the wrong order."], "caution": "Some of these results are doubtful; see the notes after them.", "structure": {"cell": {"a": 4.41, "b": 6.717, "c": 6.711, "alpha": 83.18, "beta": 71.1, "gamma": 71.04}, "sites": [["Fe", "1a", 0, 0, 0], ["Fe", "1a", 0.0392, 0.8594, 0.6436], ["Fe", "1a", 0.3726, 0.1514, 0.2194], ["Fe", "1a", 0.5129, 0.2207, 0.851], ["Fe", "1a", 0.6139, 0.5873, 0.7053], ["Fe", "1a", 0.6822, 0.7923, 0.3651], ["Fe", "1a", 0.7786, 0.372, 0.062], ["Ni", "1a", 0.0843, 0.2415, 0.6435], ["Ni", "1a", 0.1861, 0.5754, 0.0868], ["Ni", "1a", 0.3259, 0.5183, 0.4287], ["Ni", "1a", 0.6249, 0.7957, 0.9864], ["Ni", "1a", 0.7566, 0.1374, 0.422], ["P", "1a", 0.1012, 0.528, 0.7913], ["P", "1a", 0.1976, 0.8452, 0.278], ["P", "1a", 0.4712, 0.9502, 0.6911], ["P", "1a", 0.8959, 0.4271, 0.3724]], "relaxed_in": "r²SCAN", "starting_structure": "a calculated one from the Materials Project"}, "values": {"sites": {"Fe1": {"Vzz_1e21_V_per_m2": -2.41, "asymmetry": 0.1}, "Fe2": {"Vzz_1e21_V_per_m2": -1.29, "asymmetry": 0.53}, "Fe3": {"Vzz_1e21_V_per_m2": -2.49, "asymmetry": 0.65}, "Fe4": {"Vzz_1e21_V_per_m2": -2.38, "asymmetry": 0.48}, "Fe5": {"Vzz_1e21_V_per_m2": -2.74, "asymmetry": 0.88}, "Fe6": {"Vzz_1e21_V_per_m2": 3.07, "asymmetry": 0.42}, "Fe7": {"Vzz_1e21_V_per_m2": -3.65, "asymmetry": 0.26}, "Ni1": {"Vzz_1e21_V_per_m2": -3.13, "asymmetry": 0.89, "Vzz_axis": "at 81° to its shortest bond (to P)", "isotope": "61Ni", "quadrupole_coupling_size_MHz": 12.3, "highest_NQR_line_MHz": 6.91}, "Ni2": {"Vzz_1e21_V_per_m2": -2.79, "asymmetry": 0.45, "Vzz_axis": "at 78° to its shortest bond (to P)", "isotope": "61Ni", "quadrupole_coupling_size_MHz": 10.9, "highest_NQR_line_MHz": 5.63}, "Ni3": {"Vzz_1e21_V_per_m2": 3.78, "asymmetry": 0.18, "Vzz_axis": "at 81° to its shortest bond (to P)", "isotope": "61Ni", "quadrupole_coupling_size_MHz": 14.8, "highest_NQR_line_MHz": 7.44}, "Ni4": {"Vzz_1e21_V_per_m2": -3.35, "asymmetry": 0.44, "Vzz_axis": "at 84° to its shortest bond (to P)", "isotope": "61Ni", "quadrupole_coupling_size_MHz": 13.1, "highest_NQR_line_MHz": 6.77}, "Ni5": {"Vzz_1e21_V_per_m2": -2.7, "asymmetry": 0.44, "Vzz_axis": "at 74° to its shortest bond (to P)", "isotope": "61Ni", "quadrupole_coupling_size_MHz": 10.6, "highest_NQR_line_MHz": 5.45}, "P1": {"Vzz_1e21_V_per_m2": 1.41, "asymmetry": 0.29}, "P2": {"Vzz_1e21_V_per_m2": 1.8, "asymmetry": 0.52}, "P3": {"Vzz_1e21_V_per_m2": 1.57, "asymmetry": 0.53}, "P4": {"Vzz_1e21_V_per_m2": -1.72, "asymmetry": 0.63}}}, "ground_state": {"method": "r²SCAN", "program": "our DFT code", "energy_above_hull_meV_per_atom": 12, "magnetic_order": "ferromagnetic"}, "notes_on_the_results": {"notes": ["By Löwdin's projections, Ni1's d orbitals hold 8.91 electrons, and dxy + dx²−y² − (dxz + dyz)/2 − dz² is −0.11, with z along the axis of Vzz; Ni3's d orbitals hold 8.91 electrons, and dxy + dx²−y² − (dxz + dyz)/2 − dz² is +0.09, with z along the axis of Vzz; Ni4's d orbitals hold 8.90 electrons, and dxy + dx²−y² − (dxz + dyz)/2 − dz² is −0.08, with z along the axis of Vzz. These counts move charge from anions to cations, so they compare only between sites with like neighbours, and to about 0.03 electron. A positive imbalance makes Vzz more positive, but uneven p orbitals, which aren't counted, often outweigh it.", "The gradient at Ni1, Ni2, Ni3, Ni4 and Ni5 is less sure than the known error says. In our repeats of gradients over 0.3 × 10²¹ V/m² that passed our other checks, our DFT code's and VASP's sizes differed by over a quarter at 17 of 48 sites of Ni and 12 of 44 of Ir, against 4% of all others.", "At Fe1, Fe2, Fe3, Fe4, Fe5, Fe6, Fe7, P1, P2, P3 and P4, a coarser mesh of k-points may change the gradient by up to a quarter, or by 0.04 × 10²¹ V/m² where it is small.", "Where the asymmetry is near 1, Vzz's sign and axis say little."]}, "run_times": {"this_property": ["Our DFT code, r²SCAN single point with electric field gradients, 2 runs (16 atoms, spin-polarised): 7.7 min (600 k-points) and 11 min (1,152 k-points) on 16 vCPUs (Intel Xeon).", "Our DFT code, r²SCAN single point (16 atoms, 640 k-points, spin-polarised): 7.3 min on 16 vCPUs (Intel Xeon).", "Together these used 7.0 vCPU-hours."]}}